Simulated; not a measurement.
{"formula": "Bi2AsSe", "space_group": "R-3m", "property": "Bader charges", "method": {"name": "r²SCAN+rVV10, with Bader's analysis of the density", "program": "our DFT code", "known_error": "In our tests on over 100 crystals, our DFT code's and VASP's mean charges of an element differed by 0.01 e in the median, and by about 0.3 e at most, in perchlorates, where our DFT code's match a calculation with all the electrons."}, "notes": ["A Bader charge is not an oxidation state: in a salt it's usually smaller, and in an alloy it also counts how the atoms share the space.", "Our own script averages the atoms' charges, and gives any maximum of the density on a bond between two like atoms of a non-metal or metalloid to those atoms.", "Electrons between the atoms, as in an electride, count as an atom's unless the density has a maximum there.", "The values leave out spin–orbit coupling."], "values": {"mean_charges_e": {"Bi": 0.73, "As": -0.71, "Se": -0.75}, "mean_basin_volumes_Å3": {"Bi": 26.6, "As": 26.5, "Se": 28.8}}, "structure": {"cell": {"a": 4.084, "c": 22.538}, "sites": [["Bi", "6c", 0, 0, 0.2536], ["As", "3a", 0, 0, 0], ["Se", "3b", 0, 0, 0.5]], "relaxed_in": "r²SCAN+rVV10", "starting_structure": "a calculated one from the Alexandria database"}, "ground_state": {"method": "r²SCAN+rVV10", "program": "our DFT code", "energy_above_hull_meV_per_atom": 97, "magnetic_order": "none"}, "run_times": {"this_property": ["Our DFT code, r²SCAN+rVV10 single point with Bader charges (4 atoms, 2,048 k-points): 22 s on 4 vCPUs (AMD EPYC)."]}}